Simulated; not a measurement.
{"formula": "Co7Sb2O12", "space_group": "C2", "property": "refractive index and optical absorption", "method": {"name": "r²SCAN+U by independent particles, moved to HSE06's gap, without excitons, local fields, phonons or spin–orbit coupling", "program": "dft", "known_error": "We have no test on magnets, and in our tests on 54 other crystals with direct gaps over 1.2 eV, it missed the refractive index measured below the gap by 3% on average."}, "notes": ["In a magnet one shift for all transitions is crude, and those within an ion's own shell, which colour many such crystals, are missing. If p, d or f levels of Sb form a band edge, spin–orbit coupling mixes them, which can brighten a weak or forbidden transition, though not one that parity forbids.", "The onsets share the error of HSE06's gap. In our tests on 44 magnetic insulators of 3d metals, HSE06 missed the measured gap, mostly an edge of absorption, by 0.7 eV on average, and was usually too wide.", "The remaining notes are on the crystal's structure and ground state.", "In our tests on oxides, the gap in r²SCAN with a U missed measured ones by 0.5 eV on average, and was about as often too wide as too narrow.", "r²SCAN+U can choose the wrong magnetic order, or give one to a crystal that really has none."], "values": {"refractive_index_at_long_wavelengths": 2.01, "electronic_permittivity": 4.02, "refractive_index_at_589_nm": 2.06, "refractive_index_at_589_nm_by_polarisation": {"nearly perpendicular to the bc plane": 2.04, "along b": 2.06, "at 7° from c": 2.09}, "birefringence_at_long_wavelengths": 0.038, "birefringence_at_589_nm": 0.044, "abbe_number": null, "onset_of_direct_absorption_at_1_per_μm_eV": 3.39, "onset_above_band_gap_eV": 1.25, "onset_of_direct_absorption_at_10_per_μm_eV": 4.31, "direct_absorption_at_589_nm_per_μm": 0, "efficiency_of_an_ideal_solar_cell_0.5_μm_thick_by_direct_absorption_percent": 2.7}, "structure": {"cell": {"a": 10.448, "b": 6.099, "c": 15.001, "beta": 90.26}, "sites": [["Co", "2a", 0, 0, 0], ["Co", "2b", 0, 0.4791, 0.5], ["Co", "4c", 0.0042, 0.5038, 0.1302], ["Co", "4c", 0.0838, 0.2469, 0.339], ["Co", "4c", 0.1584, 0.0043, 0.5415], ["Co", "4c", 0.1618, 0.4924, 0.6614], ["Co", "4c", 0.1685, 0.9866, 0.8015], ["Co", "4c", 0.2495, 0.249, 0.9996], ["Sb", "4c", 0.0856, 0.741, 0.3387], ["Sb", "4c", 0.1701, 0.0031, 0.1656], ["O", "4c", 0.0075, 0.511, 0.2637], ["O", "4c", 0.0171, 0.9813, 0.2526], ["O", "4c", 0.0686, 0.7358, 0.5874], ["O", "4c", 0.0755, 0.2613, 0.587], ["O", "4c", 0.0891, 0.2277, 0.0903], ["O", "4c", 0.0923, 0.7752, 0.0891], ["O", "4c", 0.1627, 0.5064, 0.4107], ["O", "4c", 0.1655, 0.9813, 0.4067], ["O", "4c", 0.1676, 0.9981, 0.9287], ["O", "4c", 0.1775, 0.4969, 0.9105], ["O", "4c", 0.2381, 0.7629, 0.2517], ["O", "4c", 0.2436, 0.2188, 0.2503]], "relaxed_in": "r²SCAN+U (U = 2.3 eV on Co)", "starting_structure": "a calculated one from the Materials Project"}, "ground_state": {"method": "r²SCAN+U", "program": "dft", "energy_above_hull_meV_per_atom": 0, "magnetic_order": "ferrimagnetic"}, "notes_on_the_results": {"notes": ["Every transition is moved up by 0.95 eV, which makes the least direct gap 2.15 eV, as in HSE06. That is also its band gap, to within 0.02 eV.", "The transition across r²SCAN+U's least direct gap, at Γ, is forbidden or nearly so: its Kane energy 2|p|²/m is under 0.01 eV. The first transition at that point whose mean Kane energy is 1 eV or more lies 1.39 eV higher.", "Direct absorption that is under 1 per μm, but can still matter in a thick piece, begins at the least direct gap of 2.15 eV.", "The polarisations' onsets lie close together: their spread, from where one reaches 1 per μm to where all do, is 0.08 eV.", "The mean index rises by 0.0490 from 656 to 486 nm, for an Abbe number of 21.7, which doesn't count, since the crystal absorbs at or near those wavelengths.", "Sunlight (AM1.5G) offers 11.7 mA/cm² above the band gap of 2.14 eV, of which a film 500 nm thick on a mirror, with no reflection at its front, absorbs 1.6. With only the radiative loss of a perfect absorber with that gap, a film's efficiency would be 2.7%."]}, "run_times": {"this_property": ["HSE06 single point with band energies (42 atoms, 24 k-points, bands at 2 k-points, spin-polarised): 3.4 min on 32 vCPUs (AMD EPYC).", "r²SCAN+U single point with independent-particle optics (42 atoms, 72 k-points, 404 bands, k·p interpolation between the k-points, spin-polarised): 7.0 min on 16 vCPUs (Intel Xeon).", "r²SCAN+U single point with independent-particle optics (42 atoms, 72 k-points, 1 k-point for the optics, 122 empty bands, spin-polarised): 13 min on 16 vCPUs (Intel Xeon).", "Together these used 7.2 vCPU-hours."]}}